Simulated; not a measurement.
{"formula": "KNaAgF6", "space_group": "C2", "property": "refractive index and optical absorption", "method": {"name": "r²SCAN by independent particles, moved to HSE06's gap, without excitons, local fields, phonons or spin–orbit coupling", "program": "dft", "known_error": "We have no test on magnets, and in our tests on 54 other crystals with direct gaps over 1.2 eV, it missed the refractive index measured below the gap by 3% on average."}, "notes": ["The onsets share the error of HSE06's gap. We have no test on such magnets, and in our tests on 44 magnetic insulators of 3d metals HSE06 missed the measured gap by 0.7 eV on average.", "Coordinates of k are in the reciprocal axes of the conventional cell.", "The remaining notes are on the crystal's structure and ground state.", "r²SCAN can choose the wrong magnetic order, or give one to a crystal that really has none."], "caution": "Some of these results are doubtful; see the notes after them.", "values": {"refractive_index_at_long_wavelengths": 1.63, "electronic_permittivity": 2.66, "refractive_index_at_589_nm": 1.72, "refractive_index_at_589_nm_by_polarisation": {"at 29° from c": 1.66, "along b": 1.71, "at 28° from a": 1.79}, "birefringence_at_long_wavelengths": 0.067, "birefringence_at_589_nm": 0.122, "abbe_number": null, "onset_of_direct_absorption_at_1_per_μm_eV": 2.25, "onset_above_band_gap_eV": 0.03, "onset_of_direct_absorption_at_10_per_μm_eV": 3.94, "direct_absorption_at_589_nm_per_μm": 0, "efficiency_of_an_ideal_solar_cell_0.5_μm_thick_by_direct_absorption_percent": 3.8}, "structure": {"cell": {"a": 5.839, "b": 9.609, "c": 5.521, "beta": 90.99}, "sites": [["K", "2a", 0, 0, 0], ["Na", "2b", 0, 0.6764, 0.5], ["Ag", "2b", 0, 0.3342, 0.5], ["F", "4c", 0.1388, 0.4793, 0.693], ["F", "4c", 0.1516, 0.1934, 0.6927], ["F", "4c", 0.2112, 0.8254, 0.7196]], "relaxed_in": "r²SCAN", "starting_structure": "a calculated one from the Alexandria database"}, "ground_state": {"method": "r²SCAN", "program": "dft", "energy_above_hull_meV_per_atom": 25, "magnetic_order": "ferromagnetic", "kind_of_order_is_decided_in_this_method": false}, "notes_on_the_results": {"notes": ["Every transition is moved up by 1.51 eV, which makes the least direct gap 2.22 eV, as in HSE06. That is also its band gap, to within 0.02 eV.", "The transition across r²SCAN's least direct gap, at the zone-boundary point k = (0, 1, 0.5), is forbidden or nearly so: its Kane energy 2|p|²/m is under 0.01 eV. No transition at that point up to 3.0 eV higher has a mean Kane energy of 1 eV.", "The polarisations' onsets lie close together: their spread, from where one reaches 1 per μm to where all do, is 0.01 eV.", "Up to 9 eV, the mean ε₂, smoothed by 0.1 eV, has peaks of 6.3 at 4.1 eV, 1.6 at 5.0 eV and 9.7 at 6.0 eV.", "The mean index rises by 0.0393 from 656 to 486 nm, for an Abbe number of 18.4, which doesn't count, since the crystal absorbs at or near those wavelengths.", "Sunlight (AM1.5G) offers 10.4 mA/cm² above the band gap of 2.21 eV, of which a film 500 nm thick on a mirror, with no reflection at its front, absorbs 2.2. With only the radiative loss of a perfect absorber with that gap, a film's efficiency would be 3.8%. That is as uncertain as the absorption near the edge.", "The shift exceeds the gap that it corrects, so the strength of the absorption near the edge is uncertain. Where that absorption is strong, the index is uncertain too, even at long wavelengths. In a magnet one shift for all transitions is crude, and those within an ion's own shell, which colour many such crystals, are missing.", "The remaining notes are on the crystal's structure and ground state.", "The magnetic order is undecided, since the lowest states are too close to rank with confidence.", "Without a U, the gap in r²SCAN of a compound with moments on an open d shell can be several times too narrow."]}, "run_times": {"this_property": ["HSE06 single point with band energies (9 atoms, 60 k-points, bands at 7 k-points, spin-polarised): 79 s on 16 vCPUs (Intel Xeon).", "r²SCAN single point with independent-particle optics (9 atoms, 240 k-points, 120-point k-mesh for the optics, 72 bands, k·p interpolation between the k-points, spin-polarised): 46 s on 16 vCPUs (Intel Xeon).", "r²SCAN single point with independent-particle optics (9 atoms, 240 k-points, 1 k-point for the optics, 13 empty bands, spin-polarised): 34 s on 16 vCPUs (Intel Xeon).", "Together these used 42 vCPU-minutes."]}}